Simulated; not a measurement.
{"formula": "Mg2C3", "space_group": "C2/m", "property": "band gap", "method": {"name": "HSE06, without phonons or spin–orbit coupling, but for the values that name the coupling", "program": "dft", "known_error": "In our tests on 150 semiconductors to which it gave 1 to 4 eV, HSE06 missed the measured gap by 0.3 eV on average, and was up to about 1 eV too narrow in ionic ones."}, "notes": ["Coordinates of k are in the reciprocal axes of the conventional cell."], "caution": "The crystal's structure or ground state is in some doubt; see the notes after the results.", "values": {"band_gap_eV": 2.3, "gap_type": "indirect", "valence_top_at": "zone-boundary point k = (0, 0, 0.5)", "conduction_bottom_at": "zone-boundary point k = (0, 1, 0)", "least_direct_gap_eV": 3.1, "least_direct_gap_at": "zone-boundary point k = (0.5, 0.5, −0.5)", "band_gap_with_spin_orbit_eV": 2.3}, "structure": {"cell": {"a": 4.773, "b": 4.678, "c": 5.011, "beta": 104.31}, "sites": [["Mg", "4i", 0.3082, 0, 0.6984], ["C", "2a", 0, 0, 0], ["C", "4i", 0.1957, 0, 0.2386]], "relaxed_in": "r²SCAN", "starting_structure": "a calculated one from the Materials Cloud three-dimensional crystals database, as copied in the data set Massive Atomic Diversity"}, "ground_state": {"method": "r²SCAN", "program": "dft", "energy_above_hull_meV_per_atom": 112, "band_gap_eV": 1.86, "magnetic_order": "none"}, "notes_on_the_results": {"notes": ["Spin–orbit coupling doesn't change the gap in r²SCAN on this structure, and so is taken not to change HSE06's.", "The remaining notes are on the crystal's structure and ground state.", "Another structure of this formula, one from the Materials Project in space group Pnnm, lies 53 meV per atom below the crystal."]}, "run_times": {"this_property": ["HSE06 single point with band energies (5 atoms, 192 k-points, bands at 5 k-points): 18 s on 16 vCPUs (AMD EPYC).", "r²SCAN+SOC single point with band energies (5 atoms, 192 k-points, with a search for the band edges): 11 s on 16 vCPUs (AMD EPYC).", "Together these used 7.7 vCPU-minutes.", "Of these, the runs added for a study of the band edges with spin–orbit coupling used 2.9 vCPU-minutes."]}}